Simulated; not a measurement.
{"material": "amorphous Zr₈₅Hf₁₅ oxide", "nominal_atomic_percent": {"Hf": 5.0, "O": 66.67, "Zr": 28.33}, "how_its_cells_were_made": "The learned potential PET-MAD-S 1.6 cooled 6 melts of about 99 atoms (starting temperature 3600 to 4000 K) at 78 to 240 K/ps, with its pressure corrected to DFT's, to 45% of their starting temperature, and then to 300 K in a few ps. VASP, in r²SCAN+rVV10 without spin, then relaxed each glass's atoms and volume at 0 K. Springs kept the hot anions from pairing. So fast a quench leaves more disorder than a real glass has, and the composition may really crystallise or unmix.", "cell": "Number 4 of 6. One cell's values scatter about the glass's.", "atoms_in_the_cell": {"Hf": 5, "O": 66, "Zr": 28}, "structure": {"method": "A learned potential's quench, last relaxed in r²SCAN+rVV10 by our DFT code.", "cubic_cell_side_angstrom": 10.769, "positions_angstrom": {"Hf": [[2.98, 0.79, 7.67], [6.81, 2.23, 4.1], [7.21, 8.71, 10.56], [5.47, 0.58, 9.52], [7.83, 0.14, 7.38]], "O": [[5.07, 5.63, 7.09], [10.21, 5.06, 9.45], [0.22, 7.35, 1.58], [1.97, 8.88, 3.88], [4.96, 1.47, 0.67], [8.26, 1.04, 3.36], [6.87, 0.87, 5.75], [2.43, 3.51, 3.6], [7.71, 4.45, 10.36], [4.01, 5.92, 4.58], [1.74, 6.29, 3.42], [1.32, 9.63, 0.52], [4.13, 8.34, 6.05], [10.2, 2.35, 10.31], [2.4, 5.66, 6.67], [3.96, 6.86, 2.09], [10.6, 0.65, 2.24], [0.6, 7.62, 8.91], [4.07, 2.29, 8.76], [4.21, 7.42, 8.99], [3.52, 0.46, 5.71], [9.41, 6.53, 7.28], [5.22, 1.01, 3.86], [8.66, 6.06, 2.02], [8.99, 9.53, 0.74], [7.17, 6.5, 5.91], [1.88, 4.46, 8.9], [4.83, 9.28, 3.66], [3.08, 0.31, 9.85], [0.08, 1.8, 4.55], [2.41, 9.57, 8.02], [9.94, 9.44, 4.08], [9.24, 9.56, 6.8], [7.38, 3.77, 5.22], [9.25, 1.64, 7.48], [8.81, 7.37, 10.34], [1.97, 2.37, 0.22], [2.49, 7.29, 0.04], [6.62, 9.56, 1.66], [6.27, 5.92, 3.27], [5.1, 3.53, 3.67], [7.8, 3.24, 2.46], [4.99, 10.73, 7.7], [2.36, 2.58, 6.51], [3.61, 9.26, 1.34], [5.21, 9.48, 10.19], [6.75, 9.1, 6.5], [1.13, 1.34, 8.38], [6.99, 1.8, 8.9], [4.48, 4.66, 9.47], [4.71, 3.35, 6.07], [10.72, 4.07, 1.74], [7.36, 10.2, 9.22], [6.88, 7.41, 8.84], [0.91, 0.03, 6.09], [0.88, 7.65, 6.34], [6.14, 7.01, 0.69], [2.71, 0.76, 3.11], [8.11, 4.3, 7.73], [7.51, 8.57, 3.81], [10.51, 10.06, 9.3], [5.05, 4.45, 1.18], [9.82, 4.14, 4.13], [10.65, 4.14, 6.73], [9.61, 6.59, 4.67], [2.66, 4.74, 0.8]], "Zr": [[0.87, 10.67, 3.97], [8.31, 5.98, 8.96], [3.61, 4.89, 2.83], [0.31, 2.11, 6.57], [9.86, 2.52, 2.86], [3.61, 4.21, 7.61], [3.87, 3.11, 10.71], [0.69, 5.88, 7.79], [4.35, 0.07, 2.19], [0.77, 4.02, 10.63], [4.23, 6.2, 10.74], [10.38, 5.81, 2.94], [2.14, 7.92, 2.04], [10.53, 8.39, 10.62], [0.47, 9.3, 7.49], [5.5, 7.54, 7.39], [3.2, 9.03, 9.91], [5.75, 5.06, 5.22], [7.15, 4.92, 1.56], [2.54, 7.25, 5.23], [5.22, 10.2, 5.47], [8.96, 4.95, 5.85], [8.54, 8.12, 5.48], [3.54, 2.3, 4.66], [8.56, 2.93, 9.11], [8.61, 9.98, 2.64], [5.84, 7.83, 2.66], [0.91, 0.71, 10.34]]}}, "density": {"method": "The volume that VASP's r²SCAN+rVV10 gave after the learned potential's quench.", "known_error": "It was 4% from the measured density (root mean square) in 45 oxide glasses and dense films.", "g_per_cm3": 5.99}, "thermal_conductivity": {"method": "Calculated by the harmonic theory of Allen and Feldman, in r²SCAN+rVV10 without spin, by our plane-wave PAW DFT code. That relaxed the cell's atoms again at its volume, to 0.003 eV/Å, and found its force constants by perturbation theory, at 500 eV and Γ. They were interpolated to 4×4×4 wavevectors, with the long-ranged forces of the Born charges. A mode's diffusivity sums its couplings to the others by the heat flux, and we gave that sum's delta function a Gaussian's standard deviation of 1.2 meV, which is four spacings of the lower half of the modes. The modes have Bose–Einstein statistics, and the structure is frozen at every temperature. Anharmonicity, the long free paths of sound waves, any electrons' heat and a film's interfaces are left out.", "known_error": "It usually reads low, and it failed its check on films. For about 55 bulk oxide glasses at room temperature, it gave a median 0.8 of the measured value, and 0.65 to 1.1 for eight in ten. About a quarter of those were measured as diffusivities, which we multiplied by our own heat capacities. For 19 oxide and nitride films the median was 0.8 too, but that range was 0.5 to 1.6, and it predicted the changes between one laboratory's films no better than assuming none. In–Zn and In–Ga–Zn oxides read 0.45 to 0.75, and no oxide of Hf or Zr could be checked. Other temperatures are nearly unchecked, and the cold values can be much lower still, as Si₃N₄'s was at 100 K.", "at_300_k_w_per_m_k": 1.02, "along_x_y_and_z_at_300_k_w_per_m_k": [0.942, 1.08, 1.05], "by_temperature_w_per_m_k": {"100 K": 0.498, "150 K": 0.706, "200 K": 0.852, "250 K": 0.953, "300 K": 1.02, "400 K": 1.11, "500 K": 1.16, "600 K": 1.18}}, "dielectric_response": {"method": "Perturbation theory in r²SCAN+rVV10 by our DFT code, on a shifted 2×2×2 mesh, with the ions' part from the harmonic modes at Γ. One soft mode can dominate that part in a cell.", "known_error": "These weren't themselves checked against measurements. In 356 oxide cells both constants were a median 2% above those of a method in VASP, whose static constant erred by about 25% against measured oxides. That one was 1.6 to 1.8 times too high for five of nine films with much La or Zr, and only 0.4 to 0.6 of the four highest measured constants, those of Nb₂O₅, SrTa₂O₆, LaLuO₃ and a bismuth borate.", "electronic_dielectric_constant": 4.6, "static_dielectric_constant": 21.4, "mean_born_charges_e": {"Hf": 5.03, "O": -2.57, "Zr": 5.17}}, "notes_on_the_results": {"remarks": ["1 of the 6 melts showed Bragg peaks at first, and ended amorphous only when cooled again, faster."]}, "run_times": ["r²SCAN+rVV10 relaxation, perturbation theory with a field and Allen–Feldman sums in our DFT code (99 atoms): 610 s on 16 vCPUs (AMD EPYC)."]}